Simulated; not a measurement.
{"material": "amorphous Sc₀.₈Y₀.₂O₁.₅ on SiGe₃", "family": "amorphous insulators on silicon, germanium and other cubic channels", "design": {"channel": "SiGe3", "host": "Sc", "guest": "Y", "share": 0.2, "nitrogen": 0}, "what": "one periodic stack of amorphous Sc₀.₈Y₀.₂O₁.₅ and SiGe₃(001), with two interfaces", "formula": "Sc40Y10Ge64O91Si24", "method": "A stack is periodic, with two abrupt interfaces on SiGe₃(001), and has no native oxide, interlayer, hydrogen or fixed charge. The insulator has just enough extra anions to take the electrons of the faces' cut bonds. The channel is an unstrained, ordered cell of eight atoms, and not a random alloy. The insulator was melted and quenched between the faces by the learned potential PET-MAD, with every mass set to 25 u, under restraints that keep the channel whole, its back bonds free of anions, the anions apart and the film unpolarised. Then r²SCAN relaxed it for up to about eight steps at one k-point, with the channel's inner planes held, and lined up the two sides by the potentials at their atoms. The insulator's edges are medians over 6 cells of the glass alone, which PET-MAD quenched and r²SCAN relaxed. They are from PBE0 with 1/ε∞ of exact exchange, in one snapshot of PET-MAD's zero-point and 300 K vibrations. The channel's edges are HSE06's at r²SCAN's lattice, with the valence edge raised as spin–orbit coupling raises r²SCAN's. The code is our DFT code, but for the channel's lattice and spin–orbit shift and the glass's ε∞, which are VASP's.", "check_against_measurements": {"summary": "This method failed its check, against internal photoemission from one group on 12 channels and photoemission from seven groups on silicon. Between channels, a change in the insulator's conduction edge over the channel's valence edge was 0.68 eV off (root mean square), where 0.5 was allowed and predicting no change gives 0.70. A change of insulator was 0.69 eV off for electrons, against 0.64, and 0.87 for holes, against 0.92. Without silica, both were about twice as far off as predicting no change. Against internal photoemission, the conduction edges of insulators other than silica lay 0.5 eV too low on silicon, on average, and 0.5 eV too high on germanium. Barriers for holes were 0.7 eV too high on average, and Al₂O₃'s and HfO₂'s on silicon 0.9 to 2.3 eV too high. Nine of the alloy channels weren't compared, SiGe among them. The channel's gap, which the barrier for electrons subtracts, is unchecked, as are the density, the permittivity and the bonds.", "properties": {}}, "caveats": ["The potential feels no long-range field, and it sets where the ions near the interface end up, and so the interface's dipole. Melting eight pairs again in r²SCAN moved their mean barriers by up to 0.7 eV, and the standard errors leave that out.", "A stack has a gap if r²SCAN gives it over 0.3 eV at its one k-point. The others are averaged in, and the mean is unsound if they are the majority.", "By our own rule, a cell is partly crystallised if its cations' strongest Bragg peak is over half a perfect crystal's. Glassy ones have 0.15 to 0.4 of it, and some lie between.", "The hybrid's gaps of these glasses can miss those of real films by about 2 eV either way. Silica's is 9.9 eV against a measured 8.9 (Afanas'ev and Stesmans, 2000)."], "this_stack": {"electron_barrier_ev": 2.187, "hole_barrier_ev": 2.95, "r2scan_gap_at_one_k_point_ev": 1.067}, "mean_of_all_stacks": {"electron_barrier_ev": 2.352, "hole_barrier_ev": 2.785, "percent_with_a_gap": 90.0}, "partly_crystallised": false, "strongest_bragg_peak_of_the_cations": 0.276, "mean_atom_of_the_channel_faces": {"bonds_to_insulator_anions": 2.125, "bonds_to_insulator_cations": 0.062, "bonds_along_the_face": 0.0, "share_with_under_four_bonds": 0.0}, "largest_force_left_ev_angstrom": 0.178, "quench_ps": 13.8, "structure_from_learned_potential": {"lattice_angstrom": [[11.229, 0.0, 0.0], [0.0, 11.229, 0.0], [0.0, 0.0, 31.29]], "sites_fractional": [["Ge", 0.9962, 0.9863, 0.4397], ["Ge", 0.2772, 0.2522, 0.4412], ["Ge", 0.0125, 0.5354, 0.4572], ["Ge", 0.235, 0.7473, 0.4525], ["Ge", 0.538, 0.0088, 0.4499], ["Ge", 0.7318, 0.2564, 0.4451], ["Ge", 0.49, 0.4807, 0.4549], ["Ge", 0.7477, 0.7183, 0.4473], ["Ge", 0.3936, 0.1142, 0.4002], ["Ge", 0.3708, 0.6205, 0.4092], ["Ge", 0.8756, 0.1346, 0.4036], ["Ge", 0.8861, 0.6224, 0.4002], ["Si", 0.1266, 0.3835, 0.4096], ["Si", 0.1398, 0.8786, 0.3998], ["Si", 0.6192, 0.3878, 0.4015], ["Si", 0.6379, 0.8648, 0.4055], ["Si", 0.2568, 0.0023, 0.3577], ["Si", 0.2481, 0.4995, 0.362], ["Si", 0.7512, 0.9995, 0.3609], ["Si", 0.7523, 0.5009, 0.3589], ["Ge", 0.0055, 0.2605, 0.3612], ["Ge", 0.0086, 0.7549, 0.3581], ["Ge", 0.5069, 0.2539, 0.3575], ["Ge", 0.4986, 0.7495, 0.3625], ["Ge", 0.1264, 0.1236, 0.314], ["Ge", 0.3736, 0.3764, 0.314], ["Ge", 0.1264, 0.6236, 0.314], ["Ge", 0.3736, 0.8764, 0.314], ["Ge", 0.6264, 0.1236, 0.314], ["Ge", 0.8736, 0.3764, 0.314], ["Ge", 0.6264, 0.6236, 0.314], ["Ge", 0.8736, 0.8764, 0.314], ["Ge", 0.0014, 0.9986, 0.2682], ["Ge", 0.2486, 0.2514, 0.2682], ["Ge", 0.0014, 0.4986, 0.2682], ["Ge", 0.2486, 0.7514, 0.2682], ["Ge", 0.5014, 0.9986, 0.2682], ["Ge", 0.7486, 0.2514, 0.2682], ["Ge", 0.5014, 0.4986, 0.2682], ["Ge", 0.7486, 0.7514, 0.2682], ["Ge", 0.3736, 0.1236, 0.2233], ["Ge", 0.3736, 0.6236, 0.2233], ["Ge", 0.8736, 0.1236, 0.2233], ["Ge", 0.8736, 0.6236, 0.2233], ["Si", 0.1264, 0.3764, 0.2233], ["Si", 0.1264, 0.8764, 0.2233], ["Si", 0.6264, 0.3764, 0.2233], ["Si", 0.6264, 0.8764, 0.2233], ["Si", 0.2486, 0.9986, 0.1794], ["Si", 0.2486, 0.4986, 0.1794], ["Si", 0.7486, 0.9986, 0.1794], ["Si", 0.7486, 0.4986, 0.1794], ["Ge", 0.0014, 0.2514, 0.1794], ["Ge", 0.0014, 0.7514, 0.1794], ["Ge", 0.5014, 0.2514, 0.1794], ["Ge", 0.5014, 0.7514, 0.1794], ["Ge", 0.1264, 0.1236, 0.1346], ["Ge", 0.3736, 0.3764, 0.1346], ["Ge", 0.1264, 0.6236, 0.1346], ["Ge", 0.3736, 0.8764, 0.1346], ["Ge", 0.6264, 0.1236, 0.1346], ["Ge", 0.8736, 0.3764, 0.1346], ["Ge", 0.6264, 0.6236, 0.1346], ["Ge", 0.8736, 0.8764, 0.1346], ["Ge", 0.9983, 0.0033, 0.0877], ["Ge", 0.255, 0.243, 0.0885], ["Ge", 0.9983, 0.5025, 0.0876], ["Ge", 0.2505, 0.747, 0.0879], ["Ge", 0.502, 0.0031, 0.0872], ["Ge", 0.7452, 0.2495, 0.0868], ["Ge", 0.5025, 0.5002, 0.0858], ["Ge", 0.7497, 0.7468, 0.0873], ["Ge", 0.3763, 0.1219, 0.0377], ["Ge", 0.3717, 0.6207, 0.0396], ["Ge", 0.8608, 0.1162, 0.0406], ["Ge", 0.8693, 0.6201, 0.0384], ["Si", 0.1245, 0.3668, 0.0493], ["Si", 0.128, 0.8778, 0.0461], ["Si", 0.6295, 0.3771, 0.0393], ["Si", 0.6246, 0.874, 0.045], ["Si", 0.2657, 0.9699, 0.9998], ["Si", 0.2483, 0.4734, 0.004], ["Si", 0.7578, 0.9664, 0.9974], ["Si", 0.772, 0.4699, 0.9933], ["Ge", 0.9867, 0.261, 0.0025], ["Ge", 0.9862, 0.7766, 0.9992], ["Ge", 0.4799, 0.2824, 0.9889], ["Ge", 0.4867, 0.7726, 0.9969], ["Sc", 0.1483, 0.0449, 0.7615], ["O", 0.8778, 0.9661, 0.8923], ["O", 0.1023, 0.0328, 0.8709], ["O", 0.7809, 0.7123, 0.5036], ["Y", 0.3839, 0.6365, 0.5454], ["Sc", 0.9508, 0.5791, 0.5782], ["O", 0.4988, 0.296, 0.9289], ["O", 0.8306, 0.6158, 0.8004], ["Sc", 0.1901, 0.3306, 0.8312], ["O", 0.3321, 0.0973, 0.8791], ["Sc", 0.038, 0.0857, 0.5501], ["O", 0.0413, 0.2291, 0.951], ["Sc", 0.9773, 0.1438, 0.8278], ["O", 0.792, 0.0918, 0.834], ["O", 0.5426, 0.7214, 0.567], ["O", 0.7707, 0.5168, 0.5736], ["O", 0.0923, 0.5609, 0.8818], ["O", 0.9629, 0.7911, 0.8375], ["O", 0.9334, 0.5142, 0.5059], ["O", 0.1323, 0.4613, 0.6996], ["Sc", 0.9696, 0.522, 0.6806], ["Y", 0.9247, 0.4393, 0.804], ["Sc", 0.7014, 0.1988, 0.7959], ["Sc", 0.0266, 0.8761, 0.891], ["O", 0.1061, 0.2612, 0.5517], ["O", 0.8708, 0.6409, 0.6356], ["O", 0.1986, 0.0282, 0.9603], ["O", 0.3437, 0.4394, 0.6576], ["O", 0.7982, 0.8561, 0.767], ["O", 0.3129, 0.6486, 0.7048], ["O", 0.7975, 0.2675, 0.9106], ["O", 0.8613, 0.4537, 0.7291], ["O", 0.967, 0.1379, 0.7038], ["O", 0.6974, 0.8083, 0.8627], ["O", 0.5531, 0.7651, 0.9469], ["Sc", 0.2204, 0.5651, 0.6417], ["O", 0.3604, 0.8696, 0.9836], ["O", 0.8147, 0.9296, 0.6784], ["Sc", 0.5725, 0.1701, 0.7063], ["O", 0.1716, 0.9851, 0.5713], ["Y", 0.6022, 0.1807, 0.5349], ["O", 0.8973, 0.9673, 0.552], ["O", 0.0432, 0.8929, 0.7202], ["O", 0.7339, 0.3221, 0.4971], ["O", 0.2001, 0.3226, 0.899], ["O", 0.1689, 0.229, 0.6425], ["Sc", 0.1579, 0.6522, 0.8291], ["O", 0.193, 0.7869, 0.8739], ["O", 0.6218, 0.6972, 0.6888], ["O", 0.3052, 0.7956, 0.5009], ["O", 0.5852, 0.4894, 0.6393], ["Sc", 0.6485, 0.8736, 0.6815], ["O", 0.5378, 0.2346, 0.7644], ["O", 0.8954, 0.3918, 0.9838], ["O", 0.2394, 0.917, 0.6608], ["O", 0.8692, 0.8796, 0.9866], ["O", 0.3252, 0.608, 0.813], ["Sc", 0.818, 0.9095, 0.8313], ["O", 0.0066, 0.9212, 0.6308], ["O", 0.6737, 0.5711, 0.4494], ["O", 0.2259, 0.1151, 0.7091], ["O", 0.2787, 0.6899, 0.6003], ["Sc", 0.088, 0.0683, 0.6628], ["O", 0.6795, 0.0494, 0.5745], ["O", 0.2501, 0.1636, 0.4875], ["O", 0.6302, 0.1376, 0.4622], ["Y", 0.9918, 0.3976, 0.9124], ["O", 0.8614, 0.2669, 0.7815], ["Sc", 0.8709, 0.0061, 0.7342], ["Sc", 0.3481, 0.4097, 0.9099], ["Sc", 0.8463, 0.2752, 0.7107], ["O", 0.6145, 0.3013, 0.8414], ["Sc", 0.2869, 0.9357, 0.8502], ["O", 0.5956, 0.5596, 0.8589], ["O", 0.347, 0.5845, 0.9066], ["O", 0.5289, 0.5097, 0.5089], ["Sc", 0.1546, 0.8265, 0.6066], ["Y", 0.6719, 0.6539, 0.6144], ["O", 0.8877, 0.8737, 0.4492], ["Sc", 0.4401, 0.6559, 0.8583], ["Y", 0.4761, 0.5405, 0.6978], ["O", 0.4232, 0.2097, 0.6647], ["O", 0.1053, 0.6643, 0.4729], ["O", 0.5097, 0.9855, 0.5062], ["O", 0.6889, 0.2779, 0.6777], ["Y", 0.4486, 0.3453, 0.6092], ["O", 0.9775, 0.0031, 0.7886], ["O", 0.0313, 0.7298, 0.5681], ["Y", 0.7414, 0.6125, 0.7406], ["Sc", 0.7274, 0.3791, 0.6259], ["Sc", 0.1809, 0.654, 0.923], ["O", 0.6833, 0.8514, 0.6192], ["O", 0.0606, 0.9937, 0.4917], ["Sc", 0.5728, 0.9026, 0.5707], ["Sc", 0.8328, 0.0028, 0.6081], ["Sc", 0.7538, 0.6379, 0.8565], ["O", 0.6261, 0.301, 0.5855], ["O", 0.4029, 0.2058, 0.5548], ["Sc", 0.9414, 0.7919, 0.6678], ["O", 0.3496, 0.4031, 0.7455], ["O", 0.0476, 0.765, 0.9465], ["Sc", 0.3766, 0.0309, 0.6518], ["Sc", 0.7597, 0.0995, 0.902], ["O", 0.1311, 0.6966, 0.7655], ["O", 0.9541, 0.1425, 0.6074], ["Sc", 0.2001, 0.7927, 0.709], ["O", 0.3293, 0.4504, 0.5656], ["O", 0.5223, 0.9965, 0.6865], ["O", 0.6901, 0.0107, 0.9552], ["O", 0.1075, 0.7068, 0.6622], ["Sc", 0.5757, 0.8856, 0.9006], ["O", 0.7284, 0.1145, 0.7369], ["O", 0.1613, 0.5212, 0.9668], ["O", 0.0108, 0.309, 0.8518], ["O", 0.0705, 0.4908, 0.6127], ["O", 0.9157, 0.6786, 0.7178], ["Sc", 0.2732, 0.3099, 0.5318], ["Sc", 0.269, 0.2912, 0.693], ["O", 0.3608, 0.3678, 0.4705], ["Sc", 0.7311, 0.5098, 0.5098], ["O", 0.5903, 0.0602, 0.8807], ["Sc", 0.0419, 0.305, 0.6108], ["Sc", 0.2249, 0.535, 0.7491], ["O", 0.7054, 0.4977, 0.9496], ["Sc", 0.1755, 0.1414, 0.9135], ["O", 0.4222, 0.9691, 0.5924], ["O", 0.8383, 0.4818, 0.8715], ["O", 0.3777, 0.3485, 0.8462], ["Y", 0.3201, 0.0109, 0.5297], ["Sc", 0.6892, 0.3968, 0.8936], ["Y", 0.9504, 0.8203, 0.5139], ["Sc", 0.4867, 0.3883, 0.7917], ["O", 0.8997, 0.3665, 0.6512], ["O", 0.1415, 0.1898, 0.7981], ["O", 0.2553, 0.9334, 0.7891], ["O", 0.4381, 0.8363, 0.8641], ["O", 0.5814, 0.5032, 0.7548], ["O", 0.3505, 0.3868, 0.9802], ["Sc", 0.9682, 0.7789, 0.7698], ["O", 0.1191, 0.473, 0.7988], ["Sc", 0.4793, 0.193, 0.8731]]}, "structure_after_r2scan": {"lattice_angstrom": [[11.229, 0.0, 0.0], [0.0, 11.229, 0.0], [0.0, 0.0, 31.29]], "sites_fractional": [["Ge", 0.9873, 0.9858, 0.4397], ["Ge", 0.2751, 0.2585, 0.4414], ["Ge", 0.0073, 0.5357, 0.457], ["Ge", 0.228, 0.7478, 0.4522], ["Ge", 0.5307, 0.0143, 0.4494], ["Ge", 0.7253, 0.2582, 0.4448], ["Ge", 0.4938, 0.4913, 0.4541], ["Ge", 0.7418, 0.7228, 0.4465], ["Ge", 0.3868, 0.1177, 0.4004], ["Ge", 0.3671, 0.623, 0.4095], ["Ge", 0.8721, 0.1378, 0.4047], ["Ge", 0.8797, 0.6223, 0.4007], ["Si", 0.1243, 0.384, 0.4096], ["Si", 0.1334, 0.8808, 0.4004], ["Si", 0.6144, 0.3868, 0.4009], ["Si", 0.6322, 0.8691, 0.4063], ["Si", 0.2539, 0.0007, 0.3576], ["Si", 0.2477, 0.4998, 0.3617], ["Si", 0.7498, 0.0004, 0.3611], ["Si", 0.7495, 0.4993, 0.3585], ["Ge", 0.004, 0.26, 0.3609], ["Ge", 0.0062, 0.7526, 0.3582], ["Ge", 0.5049, 0.2523, 0.3569], ["Ge", 0.4971, 0.7507, 0.3623], ["Ge", 0.1264, 0.1236, 0.314], ["Ge", 0.3736, 0.3764, 0.314], ["Ge", 0.1264, 0.6236, 0.314], ["Ge", 0.3736, 0.8764, 0.314], ["Ge", 0.6264, 0.1236, 0.314], ["Ge", 0.8736, 0.3764, 0.314], ["Ge", 0.6264, 0.6236, 0.314], ["Ge", 0.8736, 0.8764, 0.314], ["Ge", 0.0014, 0.9986, 0.2682], ["Ge", 0.2486, 0.2514, 0.2682], ["Ge", 0.0014, 0.4986, 0.2682], ["Ge", 0.2486, 0.7514, 0.2682], ["Ge", 0.5014, 0.9986, 0.2682], ["Ge", 0.7486, 0.2514, 0.2682], ["Ge", 0.5014, 0.4986, 0.2682], ["Ge", 0.7486, 0.7514, 0.2682], ["Ge", 0.3736, 0.1236, 0.2233], ["Ge", 0.3736, 0.6236, 0.2233], ["Ge", 0.8736, 0.1236, 0.2233], ["Ge", 0.8736, 0.6236, 0.2233], ["Si", 0.1264, 0.3764, 0.2233], ["Si", 0.1264, 0.8764, 0.2233], ["Si", 0.6264, 0.3764, 0.2233], ["Si", 0.6264, 0.8764, 0.2233], ["Si", 0.2486, 0.9986, 0.1794], ["Si", 0.2486, 0.4986, 0.1794], ["Si", 0.7486, 0.9986, 0.1794], ["Si", 0.7486, 0.4986, 0.1794], ["Ge", 0.0014, 0.2514, 0.1794], ["Ge", 0.0014, 0.7514, 0.1794], ["Ge", 0.5014, 0.2514, 0.1794], ["Ge", 0.5014, 0.7514, 0.1794], ["Ge", 0.1264, 0.1236, 0.1346], ["Ge", 0.3736, 0.3764, 0.1346], ["Ge", 0.1264, 0.6236, 0.1346], ["Ge", 0.3736, 0.8764, 0.1346], ["Ge", 0.6264, 0.1236, 0.1346], ["Ge", 0.8736, 0.3764, 0.1346], ["Ge", 0.6264, 0.6236, 0.1346], ["Ge", 0.8736, 0.8764, 0.1346], ["Ge", 0.9967, 0.0042, 0.0885], ["Ge", 0.2533, 0.2452, 0.089], ["Ge", 0.9958, 0.5039, 0.0883], ["Ge", 0.2492, 0.7486, 0.0888], ["Ge", 0.5011, 0.0048, 0.0874], ["Ge", 0.7434, 0.2501, 0.087], ["Ge", 0.5009, 0.501, 0.0864], ["Ge", 0.7493, 0.7478, 0.0875], ["Ge", 0.373, 0.1236, 0.038], ["Ge", 0.3697, 0.6227, 0.0406], ["Ge", 0.8603, 0.1172, 0.0409], ["Ge", 0.8687, 0.6217, 0.0381], ["Si", 0.1209, 0.3685, 0.05], ["Si", 0.1252, 0.8783, 0.0472], ["Si", 0.6267, 0.3787, 0.0397], ["Si", 0.6243, 0.8758, 0.0453], ["Si", 0.2625, 0.9705, 0.0017], ["Si", 0.2433, 0.4786, 0.006], ["Si", 0.7583, 0.9681, 0.9978], ["Si", 0.7698, 0.4707, 0.9945], ["Ge", 0.9846, 0.2619, 0.0034], ["Ge", 0.9849, 0.7791, 0.0], ["Ge", 0.4718, 0.287, 0.9907], ["Ge", 0.4841, 0.7746, 0.9986], ["Sc", 0.1358, 0.0451, 0.7642], ["O", 0.8918, 0.0026, 0.8875], ["O", 0.1098, 0.0256, 0.873], ["O", 0.7739, 0.7132, 0.5029], ["Y", 0.3749, 0.6388, 0.5451], ["Sc", 0.9403, 0.5813, 0.578], ["O", 0.4851, 0.2965, 0.9316], ["O", 0.8314, 0.62, 0.7985], ["Sc", 0.1812, 0.3282, 0.8333], ["O", 0.3293, 0.1009, 0.8808], ["Sc", 0.0278, 0.0843, 0.5505], ["O", 0.0344, 0.2264, 0.9517], ["Sc", 0.9734, 0.1298, 0.8379], ["O", 0.7739, 0.1019, 0.8339], ["O", 0.5324, 0.7265, 0.567], ["O", 0.7592, 0.5221, 0.5733], ["O", 0.0985, 0.5566, 0.8826], ["O", 0.9338, 0.7902, 0.843], ["O", 0.9279, 0.5168, 0.506], ["O", 0.1175, 0.4626, 0.6991], ["Sc", 0.9552, 0.5253, 0.6792], ["Y", 0.919, 0.4396, 0.804], ["Sc", 0.6881, 0.2098, 0.7957], ["Sc", 0.0194, 0.876, 0.8918], ["O", 0.0993, 0.2592, 0.5525], ["O", 0.8598, 0.6454, 0.6356], ["O", 0.1933, 0.0243, 0.9619], ["O", 0.3309, 0.4421, 0.6576], ["O", 0.7874, 0.8586, 0.7691], ["O", 0.2986, 0.6503, 0.7047], ["O", 0.7919, 0.2804, 0.9094], ["O", 0.8463, 0.459, 0.7263], ["O", 0.952, 0.1398, 0.7049], ["O", 0.6954, 0.8238, 0.8669], ["O", 0.5474, 0.7687, 0.9481], ["Sc", 0.2085, 0.5684, 0.6413], ["O", 0.3578, 0.871, 0.9858], ["O", 0.8025, 0.9302, 0.6802], ["Sc", 0.5584, 0.1729, 0.7072], ["O", 0.1626, 0.9852, 0.5718], ["Y", 0.5912, 0.1861, 0.5345], ["O", 0.8901, 0.9622, 0.5531], ["O", 0.0302, 0.8936, 0.7227], ["O", 0.7257, 0.3272, 0.4961], ["O", 0.1903, 0.3216, 0.9011], ["O", 0.1537, 0.2295, 0.6438], ["Sc", 0.1676, 0.6455, 0.8296], ["O", 0.1817, 0.7873, 0.8733], ["O", 0.6104, 0.7003, 0.6888], ["O", 0.2962, 0.794, 0.5009], ["O", 0.572, 0.4948, 0.6391], ["Sc", 0.6356, 0.8768, 0.6815], ["O", 0.523, 0.2405, 0.7649], ["O", 0.8921, 0.3913, 0.985], ["O", 0.2286, 0.9199, 0.6625], ["O", 0.868, 0.8805, 0.9855], ["O", 0.3341, 0.6074, 0.8163], ["Sc", 0.805, 0.9231, 0.8307], ["O", 0.9963, 0.9254, 0.6324], ["O", 0.6588, 0.578, 0.4494], ["O", 0.2096, 0.1201, 0.7118], ["O", 0.2687, 0.6927, 0.6004], ["Sc", 0.0759, 0.0715, 0.6653], ["O", 0.6711, 0.0531, 0.5729], ["O", 0.2442, 0.1671, 0.4869], ["O", 0.6233, 0.1413, 0.4626], ["Y", 0.9859, 0.397, 0.9129], ["O", 0.8393, 0.2836, 0.7789], ["Sc", 0.8585, 0.0083, 0.7357], ["Sc", 0.3365, 0.4134, 0.9115], ["Sc", 0.8302, 0.2786, 0.7106], ["O", 0.603, 0.3149, 0.8419], ["Sc", 0.2801, 0.9383, 0.8512], ["O", 0.6088, 0.5768, 0.8617], ["O", 0.3477, 0.5885, 0.9087], ["O", 0.5229, 0.5131, 0.5096], ["Sc", 0.144, 0.8294, 0.6075], ["Y", 0.661, 0.6587, 0.6145], ["O", 0.8788, 0.8729, 0.4489], ["Sc", 0.4474, 0.6616, 0.8618], ["Y", 0.4633, 0.5443, 0.698], ["O", 0.4085, 0.2117, 0.6649], ["O", 0.0963, 0.667, 0.4723], ["O", 0.4987, 0.9901, 0.5054], ["O", 0.6713, 0.2842, 0.6782], ["Y", 0.436, 0.3479, 0.6093], ["O", 0.9635, 0.0055, 0.7923], ["O", 0.0219, 0.7316, 0.5689], ["Y", 0.7289, 0.6126, 0.7407], ["Sc", 0.7138, 0.3833, 0.626], ["Sc", 0.1804, 0.6577, 0.9234], ["O", 0.672, 0.8572, 0.6192], ["O", 0.051, 0.9935, 0.4919], ["Sc", 0.5629, 0.9072, 0.5698], ["Sc", 0.8215, 0.0032, 0.6078], ["Sc", 0.7714, 0.6577, 0.8567], ["O", 0.614, 0.3052, 0.5852], ["O", 0.3916, 0.209, 0.5552], ["Sc", 0.9304, 0.7957, 0.6693], ["O", 0.3364, 0.4059, 0.7452], ["O", 0.043, 0.7657, 0.9469], ["Sc", 0.366, 0.0333, 0.6511], ["Sc", 0.7526, 0.1132, 0.9022], ["O", 0.1218, 0.6962, 0.7681], ["O", 0.94, 0.1445, 0.6064], ["Sc", 0.188, 0.7962, 0.7105], ["O", 0.3189, 0.4534, 0.5653], ["O", 0.5099, 0.0001, 0.6862], ["O", 0.6933, 0.0127, 0.955], ["O", 0.0959, 0.7101, 0.6629], ["Sc", 0.5689, 0.8958, 0.9033], ["O", 0.7155, 0.1186, 0.7372], ["O", 0.1596, 0.5271, 0.968], ["O", 0.9997, 0.3069, 0.8521], ["O", 0.0582, 0.4924, 0.6129], ["O", 0.9049, 0.6812, 0.7184], ["Sc", 0.2637, 0.3141, 0.5309], ["Sc", 0.2566, 0.2923, 0.6931], ["O", 0.3569, 0.3726, 0.4708], ["Sc", 0.7221, 0.5152, 0.5098], ["O", 0.5827, 0.0697, 0.884], ["Sc", 0.0295, 0.3049, 0.6105], ["Sc", 0.2089, 0.5336, 0.7471], ["O", 0.705, 0.5012, 0.9507], ["Sc", 0.1769, 0.1397, 0.9156], ["O", 0.4131, 0.9742, 0.5921], ["O", 0.842, 0.4949, 0.8717], ["O", 0.3667, 0.3534, 0.8483], ["Y", 0.3106, 0.0187, 0.5302], ["Sc", 0.6871, 0.4168, 0.8917], ["Y", 0.9451, 0.8193, 0.5133], ["Sc", 0.471, 0.3945, 0.7921], ["O", 0.8856, 0.3683, 0.6499], ["O", 0.1343, 0.1823, 0.8038], ["O", 0.246, 0.9332, 0.7899], ["O", 0.4324, 0.8413, 0.8666], ["O", 0.5667, 0.5097, 0.7558], ["O", 0.3436, 0.3903, 0.9826], ["Sc", 0.9531, 0.7707, 0.7724], ["O", 0.1161, 0.4706, 0.7995], ["Sc", 0.4728, 0.2016, 0.8744]]}, "definitions": "The barrier for holes is the channel's valence edge less the insulator's, and that for electrons is the insulator's conduction edge less the channel's. By our own rule, the glass's valence edge passes over one filled level for every 20 anions, which in oxides usually puts it 0.2 to 0.7 eV under the highest, and with nitrogen can put it further. Its conduction edge passes over up to as many empty levels that are spread over fewer than ten atoms.", "run_times": ["r²SCAN and HSE06 on the channel's crystal in our DFT code (8 atoms): 227 s on 16 vCPUs (AMD EPYC).", "melt, quench and vibrations of the glass with PET-MAD, 6 runs (100 atoms): 1,062 to 2,041 s each on 4 vCPUs (AMD EPYC, Intel Xeon).", "r²SCAN relaxation of the glass in our DFT code, 6 runs (100 atoms): 71 to 405 s each on 16 vCPUs (AMD EPYC, Intel Xeon).", "levels of the glass in our DFT code, once with HSE06 and twice with dielectric-dependent PBE0, 6 runs (100 atoms): 217 to 459 s each on 16 vCPUs (AMD EPYC, Intel Xeon).", "melt and quench of the insulator on the channel with PET-MAD, 10 runs (229 atoms): 816 to 1,332 s each on 16 vCPUs (AMD EPYC, Intel Xeon).", "r²SCAN relaxation of the stack in our DFT code, 10 runs (229 atoms): 188 to 735 s each on 16 vCPUs (AMD EPYC, Intel Xeon)."]}